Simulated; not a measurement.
{"formula": "V6PdAs", "space_group": "Pm-3", "property": "magnetic moments under pressure", "method": {"name": "r²SCAN, from cells of slightly less and more volume with the shape and atoms relaxed, at 0 K", "program": "dft", "known_error": "In our tests of r²SCAN on three strongly magnetic metals, the net moment's fall with pressure was within 12% of the measured one in two of them, but three times too small in YFe₂, and in 29 crystals whose d ln m/d ln V was 1 or more, another meta-GGA found no magnetic order in half, and typically differed by a factor of two in the rest."}, "caution": "The crystal's structure or ground state is in some doubt; see the notes after the results.", "structure": {"cell": {"a": 4.757}, "sites": [["V", "6f", 0.2523, 0, 0.5], ["Pd", "1a", 0, 0, 0], ["As", "1b", 0.5, 0.5, 0.5]], "relaxed_in": "r²SCAN", "starting_structure": "a calculated one, made by putting other elements into a structure from the Materials Project or the Crystallography Open Database and relaxing it with the learned potential PET-OMat"}, "values": {"log_moment_slope_with_log_volume": 1.57, "hydrostatic_bulk_modulus_GPa": 202}, "ground_state": {"method": "r²SCAN", "program": "dft", "energy_above_hull_meV_per_atom": 54, "magnetic_order": "ferromagnetic"}, "notes_on_the_results": {"notes": ["With 2% less and more volume (steps of 0.02 in ln V), and the shape and atoms relaxed, in the same magnetic order, the pressure changes by +4.22 and −3.87 GPa, which is a bulk modulus of 202 GPa.", "The integral of the spin density's size, which is 0.37 μB per atom, changes by −3.18% when squeezed and by +3.11% when stretched, so d ln m/d ln V is 1.57. The net moment changes by −0.088 and +0.085 μB per formula unit.", "The remaining notes are on the crystal's structure and ground state.", "DFT often gives a metal weak moments that the real one lacks, so this one's may not be real."]}, "run_times": {"this_property": ["r²SCAN relaxation in a fixed cell, 3 runs (8 atoms, 864 k-points, spin-polarised, 3 steps): 12 to 14 s each on 16 vCPUs (AMD EPYC), summing to 39 s."]}}